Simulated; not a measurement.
{"formula": "CoMnP2O7", "space_group": "P1", "property": "infrared spectrum", "method": {"name": "r²SCAN+U (U = 2.3 eV on Co and 1.7 eV on Mn), from the harmonic vibrations at Γ and the Born charges, with those charges from Berry phases, and with the electronic permittivity in HSE06", "program": "dft", "known_error": "In our tests of r²SCAN on 200 measured infrared and Raman lines of 41 crystals, half of the frequencies were within 1.6% and nine in ten within 7%, soft ones worst, but no intensity was compared with a measurement; none of those tests was on a magnet."}, "notes": ["In our tests HSE06's electronic permittivity was 5% below the measured one in MnO, and 7 to 25% below PBEsol+U's in four oxides.", "By symmetry, the optical modes are 30A, seen in both Raman and infrared spectra.", "Only a few kinds of bond are examined in naming a mode's motion, so it may also stretch others.", "The lines are at their harmonic, transverse frequencies. Stability away from Γ wasn't calculated. Intensities are areas, averaged over directions and for a mole of the formula as it's written. A relative one has the largest as 100. Only the main shares of the kinetic energy are given.", "The remaining notes are on the crystal's structure and ground state.", "In our tests on oxides, the gap in r²SCAN with a U missed measured ones by 0.5 eV on average, and was about as often too wide as too narrow.", "r²SCAN+U can choose the wrong magnetic order, or give one to a crystal that really has none.", "With a U, an order of the d orbitals can distort a crystal far more than it really does."], "caution": "Some of these results are doubtful; see the notes after them.", "structure": {"cell": {"a": 4.523, "b": 5.331, "c": 5.371, "alpha": 104.15, "beta": 97.62, "gamma": 97.77}, "sites": [["Co", "1a", 0, 0, 0], ["Mn", "1a", 0.0083, 0.3798, 0.6178], ["P", "1a", 0.411, 0.9018, 0.5361], ["P", "1a", 0.5932, 0.4679, 0.1055], ["O", "1a", 0.2167, 0.7808, 0.7037], ["O", "1a", 0.2377, 0.0511, 0.3769], ["O", "1a", 0.2931, 0.315, 0.9415], ["O", "1a", 0.4991, 0.6512, 0.3523], ["O", "1a", 0.7135, 0.0638, 0.6866], ["O", "1a", 0.7689, 0.6305, 0.96], ["O", "1a", 0.7861, 0.2983, 0.2243]], "relaxed_in": "r²SCAN+U (U = 2.3 eV on Co and 1.7 eV on Mn)", "starting_structure": "a calculated one from the Open Quantum Materials Database"}, "values": {"infrared_active_lines": 30, "strongest_line_cm-1": 1068, "its_intensity_km_per_mol": 1613, "total_intensity_km_per_mol": 8650, "highest_polar_longitudinal_frequency_cm-1": 1219, "lines": [{"frequency_cm-1": 96, "symmetry": "A", "relative_intensity": 6, "raman_active": true, "kinetic_energy": "Mn 67%, O 22%", "motion": "stretches Mn–O"}, {"frequency_cm-1": 130, "symmetry": "A", "relative_intensity": 2, "raman_active": true, "kinetic_energy": "O 73%", "motion": "bends P₂O₇ groups"}, {"frequency_cm-1": 139, "symmetry": "A", "relative_intensity": 0, "raman_active": true, "kinetic_energy": "O 74%, Co 20%", "motion": "bends P₂O₇ groups"}, {"frequency_cm-1": 157, "symmetry": "A", "relative_intensity": 9, "raman_active": true, "kinetic_energy": "O 38%, Mn 34%, Co 21%"}, {"frequency_cm-1": 176, "symmetry": "A", "relative_intensity": 2, "raman_active": true, "kinetic_energy": "Mn 38%, O 34%, Co 17%"}, {"frequency_cm-1": 191, "symmetry": "A", "relative_intensity": 9, "raman_active": true, "kinetic_energy": "Co 44%, O 34%"}, {"frequency_cm-1": 202, "symmetry": "A", "relative_intensity": 2, "raman_active": true, "kinetic_energy": "O 78%"}, {"frequency_cm-1": 211, "symmetry": "A", "relative_intensity": 2, "raman_active": true, "kinetic_energy": "O 70%, Co 23%"}, {"frequency_cm-1": 269, "symmetry": "A", "relative_intensity": 22, "raman_active": true, "kinetic_energy": "O 38%, Co 36%, Mn 15%"}, {"frequency_cm-1": 285, "symmetry": "A", "relative_intensity": 1, "raman_active": true, "kinetic_energy": "O 59%, Co 20%", "motion": "turns P₂O₇ groups"}, {"frequency_cm-1": 306, "symmetry": "A", "relative_intensity": 18, "raman_active": true, "kinetic_energy": "O 54%, Mn 24%", "motion": "stretches Mn–O and Co–O"}, {"frequency_cm-1": 342, "symmetry": "A", "relative_intensity": 0, "raman_active": true, "kinetic_energy": "O 63%, P 17%", "motion": "turns P₂O₇ groups"}, {"frequency_cm-1": 366, "symmetry": "A", "relative_intensity": 0, "raman_active": true, "kinetic_energy": "O 96%", "motion": "bends P₂O₇ groups"}, {"frequency_cm-1": 386, "symmetry": "A", "relative_intensity": 0, "raman_active": true, "kinetic_energy": "O 95%", "motion": "bends P₂O₇ groups"}, {"frequency_cm-1": 404, "symmetry": "A", "relative_intensity": 0, "raman_active": true, "kinetic_energy": "O 83%", "motion": "bends P₂O₇ groups"}, {"frequency_cm-1": 422, "symmetry": "A", "relative_intensity": 8, "raman_active": true, "kinetic_energy": "O 90%", "motion": "bends P₂O₇ groups"}, {"frequency_cm-1": 495, "symmetry": "A", "relative_intensity": 1, "raman_active": true, "kinetic_energy": "O 95%", "motion": "bends P₂O₇ groups"}, {"frequency_cm-1": 512, "symmetry": "A", "relative_intensity": 39, "raman_active": true, "kinetic_energy": "O 61%, P 36%", "motion": "bends P₂O₇ groups"}, {"frequency_cm-1": 522, "symmetry": "A", "relative_intensity": 20, "raman_active": true, "kinetic_energy": "O 73%, P 27%", "motion": "bends P₂O₇ groups"}, {"frequency_cm-1": 523, "symmetry": "A", "relative_intensity": 3, "raman_active": true, "kinetic_energy": "O 66%, P 32%", "motion": "bends P₂O₇ groups"}, {"frequency_cm-1": 559, "symmetry": "A", "relative_intensity": 13, "raman_active": true, "kinetic_energy": "O 73%, P 25%", "motion": "bends P₂O₇ groups"}, {"frequency_cm-1": 565, "symmetry": "A", "relative_intensity": 13, "raman_active": true, "kinetic_energy": "O 81%, P 19%", "motion": "bends P₂O₇ groups"}, {"frequency_cm-1": 710, "symmetry": "A", "relative_intensity": 1, "raman_active": true, "kinetic_energy": "P 61%, O 39%", "motion": "stretches P–O symmetrically"}, {"frequency_cm-1": 930, "symmetry": "A", "relative_intensity": 62, "raman_active": true, "kinetic_energy": "O 87%", "motion": "stretches P–O"}, {"frequency_cm-1": 1031, "symmetry": "A", "relative_intensity": 23, "raman_active": true, "kinetic_energy": "O 75%, P 25%", "motion": "stretches P–O"}, {"frequency_cm-1": 1068, "symmetry": "A", "relative_intensity": 100, "raman_active": true, "kinetic_energy": "O 63%, P 36%", "motion": "stretches P–O antisymmetrically"}, {"frequency_cm-1": 1070, "symmetry": "A", "relative_intensity": 94, "raman_active": true, "kinetic_energy": "O 64%, P 36%", "motion": "stretches P–O antisymmetrically"}, {"frequency_cm-1": 1086, "symmetry": "A", "relative_intensity": 41, "raman_active": true, "kinetic_energy": "O 84%, P 16%", "motion": "stretches P–O antisymmetrically"}, {"frequency_cm-1": 1093, "symmetry": "A", "relative_intensity": 19, "raman_active": true, "kinetic_energy": "O 59%, P 41%", "motion": "stretches P–O antisymmetrically"}, {"frequency_cm-1": 1109, "symmetry": "A", "relative_intensity": 21, "raman_active": true, "kinetic_energy": "O 63%, P 37%", "motion": "stretches P–O antisymmetrically"}]}, "ground_state": {"method": "r²SCAN+U", "program": "dft", "energy_above_hull_meV_per_atom": 2, "magnetic_order": "antiferromagnetic"}, "notes_on_the_results": {"notes": ["The second strongest line, at 1070 cm⁻¹, is 94% as strong as the strongest, so a small error could make them change places.", "The Born charges, as means over directions and each element's atoms, are 2.40 for Co, 2.48 for Mn, 3.93 for P and −1.82 for O. A line's dipole needn't follow from the mean Born charges, since their principal values run from −4.10 to −1.03 for O.", "The remaining notes are on the crystal's structure and ground state.", "The crystal's structure is within 0.1 Å of space group C2.", "The crystal's relaxation began in space group C2 with 11 atoms in the primitive cell, and didn't keep that symmetry."]}, "run_times": {"this_property": ["r²SCAN+U finite-difference Γ-point phonons with their ground state (22 atoms, 48 k-points, spin-polarised): 28 min on 16 vCPUs (Intel Xeon).", "r²SCAN+U single point with Berry-phase polarisation, 67 runs (22 atoms, 60 k-points, spin-polarised): 14 to 44 s each on 16 vCPUs, summing to 31 min.", "HSE06 single point (22 atoms, 12 k-points, spin-polarised): 5.2 min on 16 vCPUs (AMD EPYC).", "HSE06 DFPT permittivity and Born charges with their ground state (22 atoms, 12 k-points, further k-points of its own for the field's response, spin-polarised): 7.9 min on 16 vCPUs (AMD EPYC).", "Together these used 19 vCPU-hours."]}}